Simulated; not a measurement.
{"formula": "Ag2HgGeTe2Se2", "space_group": "C2", "property": "spin–orbit splittings at the band edges", "method": {"name": "r²SCAN with spin–orbit coupling", "program": "dft", "known_error": "In our tests on 11 semiconductors with no atom heavier than tellurium, r²SCAN's split-off energies were typically 5% under the measured ones (in Carrier and Wei, arXiv:cond-mat/0403409), while its gaps are usually too narrow, and its spin splittings have had only one test against measurement (Sakano et al., arXiv:1205.3005)."}, "notes": ["The bands, and so the gap, were made self-consistent with spin–orbit coupling, with no atom moved.", "The remaining notes are on the crystal's structure and ground state.", "The ground state's two gaps alone don't show whether spin–orbit coupling has inverted the bands.", "r²SCAN+rVV10 puts Cu's and Ag's filled d levels too high, so such a compound's gap is typically 0.6 to 1.1 eV too narrow, and can close."], "caution": "Some of these results are doubtful; see the notes after them.", "values": {"r²SCAN_gap_without_the_coupling_eV": 0.24, "r²SCAN_gap_with_the_coupling_eV": 0.14, "valence_spin_splitting_meV": 130, "valence_spin_splitting_coefficient_α_eV_Å": 3.1, "conduction_spin_splitting_meV": 110, "conduction_spin_splitting_coefficient_α_eV_Å": 2.6}, "structure": {"cell": {"a": 13.499, "b": 6.108, "c": 6.079, "beta": 115.28}, "sites": [["Ag", "4c", 0.2451, 0, 0.2891], ["Hg", "2a", 0, 0.4065, 0], ["Ge", "2b", 0, 0.9214, 0.5], ["Te", "4c", 0.1357, 0.1824, 0.8364], ["Se", "4c", 0.1112, 0.7208, 0.3556]], "relaxed_in": "r²SCAN+rVV10", "starting_structure": "a calculated one from the Open Quantum Materials Database"}, "ground_state": {"method": "r²SCAN+rVV10", "program": "dft", "energy_above_hull_meV_per_atom": 32, "magnetic_order": "none"}, "notes_on_the_results": {"notes": ["In so narrow a gap the coupling may have inverted the bands, which this calculation doesn't check.", "r²SCAN's gap with the coupling, 0.14 eV, is well under HSE06's with spin–orbit coupling, 0.43, which can make the spin splittings many times too large.", "Without the coupling, the valence edge at Γ has three levels within 290 meV. With it, the second pair of levels there lies 181 meV lower than the first, and the third 484 meV lower. The closest fit to one threefold level has a split-off energy of 341 meV. That doesn't count as a value, since the coupling may have carried them past the other edge.", "Without the coupling, the conduction edge isn't a threefold level that lies clear of the other bands, so it gets no split-off energy.", "Spins at the valence edge: the band's two branches lie 135 meV apart. The edge lies 0.030 Å⁻¹ from Γ, where time reversal makes them meet, and 61 meV higher than the band there. Near Γ they part by 2αk, with a linear coefficient α of 3.06 eV Å roughly along [1 0 3], 1.38 along [3 0 −2], and 0.44 at right angles to both. The spins keep mostly to one axis, along [1 0 −2]. Their component along it makes up 91% of their squared length, with each direction of k weighted by its splitting squared. By the same measure, Rashba's pattern makes up 66%. But the spin–orbit field that splits the branches keeps less to one axis than the spins do, since they follow it more fully along some axes than along others. The field's share, which is the largest α² over the sum of α² along α's three principal axes, is 82%, and counts as the overall share.", "Spins at the conduction edge: the band's two branches lie 111 meV apart. The edge lies 0.024 Å⁻¹ from Γ, where time reversal makes them meet, and 39 meV lower than the band there. Near Γ they part by 2αk, with a linear coefficient α of 2.63 eV Å along [1 0 3], 0.51 along [1 0 −1], and 0.32 at right angles to both. The spins keep mostly to one axis, along [2 0 −3]. Their component along it makes up 97% of their squared length, with each direction of k weighted by its splitting squared. By the same measure, Rashba's pattern makes up 63%.", "The remaining notes are on the crystal's structure and ground state.", "The crystal's relaxation moved far from the starting structure."]}, "run_times": {"this_property": ["r²SCAN single point, 2 runs (8 atoms): 12 s (48 k-points) and 23 s (200 k-points) on 4 vCPUs (AMD EPYC).", "r²SCAN single point with band energies (8 atoms, 96 k-points, bands at 185 k-points): 17 s on 16 vCPUs (AMD EPYC).", "r²SCAN single point with band energies (8 atoms, 96 k-points, bands at 5 k-points): 19 s on 4 vCPUs (AMD EPYC).", "r²SCAN+SOC single point with band energies (8 atoms, 75 k-points, with a search for the band edges over many further k-points): 64 s on 16 vCPUs (AMD EPYC).", "Together these used 25 vCPU-minutes."]}}